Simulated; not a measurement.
{"formula": "CrIrSbO6", "space_group": "P4_2nm", "property": "relaxed structure and formation energy", "method": {"name": "r²SCAN+U (U = 1 eV on Cr)", "program": "The DFT code, and the DFT code for spin–orbit coupling, in r²SCAN's locally collinear form", "known_error": "On oxides and halides with a U in our tests, it missed measured formation enthalpies by 0.03 eV per atom and volumes by 1% on average. Its competing phases and elements may have used any of our builds. Put on one zero, their energies agreed within 0.13 meV per atom in nine of ten, but about one magnetic run in fifty ended in another state."}, "notes": ["A learned potential took the relaxation's first steps, and DFT finished it. No distortion of lower symmetry was looked for, except any that an order of spins or orbitals brings, so the crystal may be unstable against one.", "The values with spin–orbit coupling rest on a further run, with no atom moved and the spins started along c. All the others leave it out.", "The hull is built from a list of measured and predicted phases of these elements, in the same method. Most of those were relaxed by a learned potential and then loosely by DFT, which in a few left the potential's cell as it was.", "The energies of the metals with a U, and of O₂, F₂ and Cl₂, each have a shift that is fitted to measured formation enthalpies.", "A label such as O1 counts that element's sites, in the structure's order.", "Our list of phases has no other structure of this formula, so none was compared.", "The magnetic orders were compared without spin–orbit coupling, which is strong on Ir, and can change which is lowest.", "r²SCAN+U can choose the wrong magnetic order, or give one to a crystal that really has none."], "caution": "Some of these results are doubtful; see the notes after them.", "values": {"formation_energy_eV_per_atom": -1.646, "energy_above_hull_meV_per_atom": 35, "band_gap_eV": 0.33, "gap_is_direct": false, "least_direct_gap_eV": 0.49, "density_g_per_cm3": 7.9, "volume_Å3_per_atom": 10.78, "magnetic_order": "ferrimagnetic", "kind_of_order_is_decided_in_this_method": true, "net_moment_μB_per_formula_unit": 2.0, "formation_energy_with_spin_orbit_eV_per_atom": -1.653, "band_gap_with_spin_orbit_eV": 0.41, "dimensions_of_bonding": 3, "is_polar": true, "nearest_neighbours_Å": {"Cr–O": 1.97, "Ir–O": 1.97, "Sb–O": 1.99}, "neighbours": {"Cr": "6 O (4 at 1.97 and 2 at 1.98 Å) [CrO₆ octahedron, angles 78 to 102°]", "Ir": "6 O (2 at 1.97, 2 at 2.00 and 2 at 2.01 Å) [IrO₆ octahedron, angles 76 to 103°]", "Sb": "6 O (4 at 1.99 and 2 at 2.01 Å) [SbO₆ octahedron, angles 78 to 102°]", "O1": "1 Cr at 1.97 Å, 1 Sb at 1.99 Å and 1 Ir at 2.01 Å", "O2": "1 Cr at 1.97 Å, 1 Sb at 1.99 Å and 1 Ir at 2.00 Å", "O3": "1 Ir at 1.97 Å, 1 Cr at 1.98 Å and 1 Sb at 2.01 Å"}, "shortest_distances_of_other_pairs_Å": {"Cr–Sb": 3.1, "Ir–Sb": 3.1, "Cr–Ir": 3.11}, "lowest_mixture_of_other_formulas": [{"formula": "CrSbO4", "space_group": "I4_1md", "share_of_atoms": 0.667, "formation_energy_eV_per_atom": -1.996, "structure_is_by_analogy": true}, {"formula": "IrO2", "space_group": "P4_2/mnm", "share_of_atoms": 0.333, "formation_energy_eV_per_atom": -1.048, "structure_is_from": "the Materials Project"}], "energy_above_that_mixture_meV_per_atom": 35}, "structure": {"cell": {"a": 4.565, "c": 9.314}, "sites": [["Cr", "2a", 0, 0, 0], ["Ir", "2a", 0, 0, 0.3341], ["Sb", "2a", 0, 0, 0.6671], ["O", "4c", 0.1926, 0.1926, 0.1642], ["O", "4c", 0.1951, 0.1951, 0.5014], ["O", "4c", 0.1948, 0.1948, 0.8353]], "relaxed_in": "r²SCAN+U (U = 1 eV on Cr)", "before_relaxation": {"source": "a calculated one from the Alexandria database", "space_group": "P4_2nm", "cell": {"a": 4.629, "c": 9.45}, "sites": [["Cr", "2a", 0, 0, 0], ["Ir", "2a", 0, 0, 0.334], ["Sb", "2a", 0, 0, 0.6672], ["O", "4c", 0.1915, 0.1915, 0.1653], ["O", "4c", 0.1935, 0.1935, 0.5002], ["O", "4c", 0.1955, 0.1955, 0.8351]]}}, "notes_on_the_results": {"notes": ["Through its 6 O, Cr shares edges with 1 Ir and 1 Sb, and corners with 4 Ir and 4 Sb. Through its 6 O, Ir shares edges with 1 Cr and 1 Sb, and corners with 4 Cr and 4 Sb. Through its 6 O, Sb shares edges with 1 Cr and 1 Ir, and corners with 4 Cr and 4 Ir.", "The formation energy is relative to Cr's fitted energy, fcc Ir, rhombohedral Sb and O₂'s fitted energy.", "Occupations of the d shells' natural orbitals, out of 1 for each spin, with U = 1 eV on Cr: Cr, majority 0.98, 0.96, 0.95, 0.31, 0.30 and minority 0.24, 0.23, 0.11, 0.10, 0.05.", "The electrons with a U may settle in several states, and this is the lowest that a search found in this cell.", "The band gap is indirect, from Γ to X. Both edges of the gap belong to the majority spin. The least direct gap within one spin lies at a point near k = (0.35, 0, 0). Here k is in the reciprocal axes of the conventional cell.", "Spin–orbit coupling changes the gap by at most a third, and on average narrows the direct gaps by under a third of the least one, so the bands are taken not to be inverted by it.", "The crystal has moments on Ir, which has no U, and in our tests on such compounds the gap in r²SCAN+U was typically a third of HSE06's.", "That build's U acts on slightly different orbitals, and its runs started from the ground state's moments, but not from its filling of the orbitals. The two runs' gaps are 0.41 eV with the coupling and 0.34 eV without it. The gap with the coupling is given as it stands, so its difference from the ground state's own gap includes the change of PAW data.", "With spin–orbit coupling, Ir's spin density can point many ways within each atom, and r²SCAN has no unique form for that. The run with it takes the locally collinear form, which follows the spin's direction at each point. The gap and Ir's spin can depend strongly on that choice, and on the code. The projected form, which is the DFT code's default and takes only the spin along one axis, tends to give narrower gaps, and the multicollinear form wider ones. None is known to be the most accurate. We haven't tested this form's energies or densities of states against another code."]}, "run_times": {"relaxation_and_ground_state": ["The learned potential PET-OMat, first guess at the structure, which DFT may not use (18 atoms): 11 s on 4 vCPUs (AMD EPYC).", "r²SCAN+U single point, 12 runs: from 7 s (18 atoms, 64 k-points, light settings) to 33 s (18 atoms, 196 k-points, spin-polarised) on 4 vCPUs (AMD EPYC), summing to 3.5 min.", "r²SCAN+U single point, 6 runs (spin-polarised): from 10 s (36 atoms, 32 k-points, light settings) to 41 s (36 atoms, 98 k-points) on 16 vCPUs (AMD EPYC), summing to 1.8 min.", "r²SCAN+U search for the lowest filling of the orbitals, 2 runs (18 atoms, 16 k-points, spin-polarised, light settings): 12 to 19 s each on 4 vCPUs (AMD EPYC).", "r²SCAN+U relaxation, 3 runs (spin-polarised): from 17 s (18 atoms, 100 k-points, 5 steps) to 39 s (36 atoms, 50 k-points, 5 steps) on 16 vCPUs (AMD EPYC), summing to 74 s.", "r²SCAN+U single point with band energies, 2 runs (18 atoms, 196 k-points, spin-polarised): 16 s (bands at 21 k-points) and 23 s (bands at 73 k-points) on 16 vCPUs (AMD EPYC).", "r²SCAN+U single point with band energies (18 atoms, 64 k-points, bands at 16 k-points, spin-polarised): 66 s on 4 vCPUs (Intel Xeon).", "r²SCAN+U+SOC single point with band energies (18 atoms, 64 k-points, bands at 16 k-points, with a search for the band edges over many further k-points): 5.4 min on 4 vCPUs (Intel Xeon).", "Together these used 1.7 vCPU-hours."]}}